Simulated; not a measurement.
{"film": "amorphous In–Ga oxide (In:Ga = 1:1)", "defect": "two H in an oxygen vacancy", "method": "Plane-wave PAW DFT in VASP 6.6.1, with the potentials In_d, Ga_d_GW, Zn, O and H, at 450 eV, in a periodic amorphous cell of about 72 metal atoms, made self-consistent at the one k-point (¼, ¼, ¼). Each run begins with a rough one in PBEsol, which in a charged cell gives a BRMIX warning, as it starts from neutral atoms. Every run is a single point at a structure that r²SCAN relaxed in our DFT code, in a cell that a learned potential had quenched. A defect's structure is a minimum from a search about one site. It needn't be the lowest there, nor its charge the stable one. The cell has one defect for about 100 O, and a uniform background cancels any charge. Its O are matched to the perfect film's by the least movement, which also names any vacant site, and a distance from the defect is from the nearest of that site and its H. r²SCAN and LAK are meta-GGAs, and HSE06 is a screened hybrid. A shift is a core electron's binding energy, as XPS sees it, less its element's mean in the perfect cell. An initial-state shift has no hole, and is that of the depth of r²SCAN's 1s level, for the metals too. A shift with the hole comes from the cost in total energy of taking an electron from one atom's O 1s, In 3d, Ga 2p or Zn 2p shell and out of the cell, while the valence electrons relax, without spin, and the atoms and the other core electrons are held. That cost less the 1s level's depth is set against its mean over eight O, or two atoms of that metal, drawn at random from the perfect cell, and the difference is added to the initial-state shift. A defect's cell is aligned with the perfect one on the levels of the half of the atoms that lie furthest from the defect. The atoms described are any hydroxyl's O, the nearest metal to any H on metal and, where electrons are trapped, the nearby metal or pair of metals whose spheres gain most s electrons in r²SCAN. Beside an H, those must also match the metals that hold the electrons in our DFT code. If that leaves no O or no metal, the most changed one is added, which is that within 4 Å whose 1s level the defect moves most, up or down. In, Ga and Zn count as bonded to O within 2.65, 2.35 and 2.5 Å, and to H within 2.45, 2.2 and 2.25, and H to O within 1.3.", "film's_making": "The film is modelled by 8 cubic, periodic and stoichiometric cells of 180 atoms, with no surface and no hydrogen of their own. A learned potential cooled each from a melt, at 10 K/ps from 1,900 to 700 K, at no pressure. r²SCAN relaxed the cells to zero pressure, though a cube keeps a shear stress of about 1 GPa, and aged them: it put a vacancy (neutral, and +2) or a proton at each O, or a hydride beside each metal atom, relaxed, undid that and relaxed again, and kept any form that was over 0.04 eV lower with no O–O or metal–metal bond. A wider search can still find lower ones. A sputtered or ALD film isn't made so, and its structure may differ.", "known_errors": "An initial-state shift can have the wrong sign beside a defect: in our first 450 or so defects, r²SCAN's hole added 0.4 to 1.0 eV at a hydroxyl, and took 0.3 to 1.0 eV from a metal with trapped electrons, 0.2 ± 0.1 from a hydride's metal and 0.1 ± 0.2 from an O beside a vacancy. Beside a charged defect that was alone, with no free carriers, the shifts would be roughly 0.2 eV higher for each positive charge and lower for each negative one, which can be 100% of them, and that isn't added. The few drawn atoms leave the zero of the shifts with a hole unsure by about 0.04 eV, or 8% of a shift of 0.5 eV. In five defects' cells, a cutoff of 600 eV or four k-points moved r²SCAN's shifts by at most 0.01 eV, or 2% of their mean size. Between gases, such shifts were within about 5% of those of PySCF with all electrons, though each metal had only two or three gases. No larger cell was tried, and no second code has repeated a film.", "lab_check": "Against hydroxyls' measured O 1s shifts in eight crystalline hydroxides and oxyhydroxides, r²SCAN's were 14% (0.16 eV) off on average, mostly too small, which passes our bar of 25%. LAK's and HSE06's were 12% off. In amorphous InGaZnO₄, ZnGa₂O₄ and ZnAl₂O₄, seven separations of O 1s from a metal's line, less the same in that metal's own oxide, were 92% (0.23 eV) off in r²SCAN, which misses that bar, though the sources themselves scatter by 0.1 to 0.3 eV. The shifts of metal–metal bonds in GaSe and InSe had the right sign and were 33% too small, but are too few for a test. No shift at a vacancy or a hydride was checked.", "series": "XPS shifts: pairs of H in oxygen vacancies in amorphous In–Ga oxide (In:Ga = 1:1)", "cell": {"name": "cell 1, site 140", "atoms_with_no_defect": "In36 Ga36 O108", "side_Å": 13.14, "film's_density_g/cm³": 6.02}, "charge": "0", "hydrogen_is": "two H on metals", "metals_about_the_vacant_site_in_the_perfect_film": "InGa2", "atoms_within_4_Å_of_the_defect_or_described_below,_by_their_numbers_in_this_cell,_xyz_in_Å": "the vacant site: -0.31 -0.02 -0.06; H 179: 0.00 0.00 0.00; H 180: -2.03 1.07 -0.47; Ga 47: 1.05 -1.21 0.00; Ga 65: -3.42 1.83 -1.02; In 24: 0.37 1.90 -0.37; O 174: -3.99 0.05 -1.55; Ga 54: -2.89 -1.23 -0.82; O 125: -0.28 -0.53 2.42; O 160: -2.58 2.37 -2.72; O 158: 2.37 1.12 -0.52; O 135: -3.50 3.14 0.38; O 119: 1.22 -1.55 -1.88; O 118: -0.82 3.56 -0.80; O 123: -1.65 -1.33 -2.16; O 91: 0.22 -2.73 0.64; O 176: 0.36 1.36 -2.47; In 22: -1.38 0.48 -3.17; O 168: -2.96 0.98 2.23; O 133: -0.26 2.40 1.63; O 113: -2.51 -1.74 0.88; Ga 52: -1.13 1.08 2.60; O 150: 2.65 -1.36 0.83; Ga 44: -1.04 -2.30 2.15; In 28: -1.74 3.98 1.07; In 20: 2.26 0.35 -2.58; O 157: -5.24 2.34 -1.27; Ga 61: -1.75 4.18 -2.29; In 0: -4.37 2.62 2.21", "about_this_form": ["The film doesn't go back once this defect is undone, so its changes include a lasting rearrangement."], "atoms": [{"line": "O 1s of atom 118", "is": "the most changed O within 4 Å", "neighbours_(and_how_many_O_each_metal_has)": "Ga at 1.86 Å (5 O), In at 2.08 Å (5 O), In at 2.13 Å (6 O), In at 2.48 Å (6 O)", "from_the_defect_Å": 2.78, "in_the_perfect_film": "Ga at 1.93 Å (5 O), In at 2.13 Å (6 O), In at 2.13 Å (6 O), Ga at 2.15 Å (5 O)", "moved_from_there_Å": 0.81, "initial-state_shift_in_r²SCAN_eV": -0.36, "of_which_the_change_from_the_perfect_film_eV": -0.49, "shift_with_the_hole_eV": {"r²SCAN": -0.35, "LAK": -0.37, "HSE06": -0.36}}, {"line": "Ga 2p of atom 47", "is": "the nearest metal to an H on metal", "neighbours": "O at 1.81, 1.84 and 1.92 Å; H at 1.60 Å; nearest metal Ga at 2.93 Å", "from_the_defect_Å": 1.6, "in_the_perfect_film": "O at 1.80, 1.84, 1.85 and 1.92 Å; nearest metal Ga at 2.88 Å", "moved_from_there_Å": 0.04, "initial-state_shift_in_r²SCAN_eV": -0.07, "of_which_the_change_from_the_perfect_film_eV": 0.2, "shift_with_the_hole_eV": {"r²SCAN": -0.3, "LAK": -0.3, "HSE06": -0.33}}, {"line": "Ga 2p of atom 65", "is": "the nearest metal to an H on metal", "neighbours": "O at 1.90, 1.92, 1.94 and 1.97 Å; H at 1.68 Å; nearest metal Ga at 3.11 Å", "from_the_defect_Å": 1.68, "in_the_perfect_film": "O at 1.82, 1.84, 1.92, 1.94 and 2.15 Å; nearest metal Ga at 2.97 Å", "moved_from_there_Å": 0.3, "initial-state_shift_in_r²SCAN_eV": -0.21, "of_which_the_change_from_the_perfect_film_eV": -0.13, "shift_with_the_hole_eV": {"r²SCAN": -0.43, "LAK": -0.41, "HSE06": -0.45}}], "other_atoms_within_4_Å": {"columns": "the atom (and its neighbours), its distance from the defect in Å, its initial-state shift in r²SCAN, and the change in that from the perfect film, in eV", "rows": ["In 24 (5 O and 1 H, was 6 O) 1.97 0.20 0.29", "O 174 (InGa2, was In2Ga2) 2.47 -0.04 -0.18", "Ga 54 (4 O) 2.49 0.01 0.19", "O 125 (Ga3) 2.50 -0.19 0.06", "O 160 (InGa3) 2.66 -0.06 -0.06", "O 158 (In4) 2.68 -0.35 -0.14", "O 135 (In2Ga) 2.68 -0.36 -0.36", "O 119 (In2Ga2) 2.73 -0.08 0.09", "O 123 (In2Ga) 2.81 -0.12 0.29", "O 91 (Ga3) 2.81 -0.15 0.01", "O 176 (In4) 2.84 0.33 -0.03", "In 22 (6 O) 2.84 -0.02 0.07", "O 168 (InGa2) 2.86 -0.10 -0.18", "O 133 (In3Ga) 2.91 0.41 0.02", "O 113 (InGa2) 2.94 -0.12 -0.29", "Ga 52 (4 O) 3.00 -0.15 -0.05", "O 150 (InGa2) 3.10 -0.65 -0.15", "Ga 44 (6 O) 3.25 -0.19 -0.10", "In 28 (6 O) 3.30 -0.41 -0.50", "In 20 (6 O) 3.45 -0.24 -0.01", "O 157 (InGa2, was In2Ga2) 3.54 -0.35 -0.28", "Ga 61 (5 O) 3.61 -0.38 -0.20", "In 0 (6 O) 3.88 -0.04 -0.15"]}, "initial-state_shifts_in_r²SCAN_of_the_cell's_107_O": {"mean_change_from_the_perfect_film_of_the_15_within_4_Å_eV": -0.11, "greatest_eV": {"here": 0.99, "at_the_same_sites_in_the_perfect_film": 0.97}, "number_over_+0.8_eV": {"here": 2, "at_the_same_sites_in_the_perfect_film": 2}}, "mean_seconds_for_one_hole_on_16_vCPUs,_with_the_last_two_starting_from_r²SCAN's_orbitals": {"the start in PBEsol": 243, "r²SCAN": 397, "LAK": 529, "HSE06": 2541}, "run_times": ["r²SCAN ground state, with core levels and field gradients, in VASP, 2 runs (180 to 181 atoms): 719 to 832 s each on 16 vCPUs (AMD EPYC, Intel Xeon).", "single points with a core hole in r²SCAN, then LAK, then HSE06, in VASP, 3 runs (181 atoms): 2,826 to 5,270 s each on 16 vCPUs (AMD EPYC, Intel Xeon).", "LAK ground state, with core levels and field gradients, in VASP (181 atoms): 822 s on 16 vCPUs (AMD EPYC).", "HSE06 ground state, with core levels and field gradients, in VASP (181 atoms): 2,160 s on 16 vCPUs (AMD EPYC)."]}